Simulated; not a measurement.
{"material": "amorphous SiO₂/largely crystalline HfO₂ with an oxide layer of 75% Sc and 25% In", "family": "dipole layers between amorphous silica and largely crystalline hafnia", "design": {"dopant": "Sc", "codopant": "In", "share": 25}, "added_cations_1e14_per_cm2": {"In": 1.81, "Sc": 5.44}, "method": "Learned potentials made this structure. NEP89 quenched the two films, and PET-MAD relaxed them, and then, with every mass set to 25 u, melted the middle of the stack at 5000 K, held it at 3200 K for 4.5 ps, cooled it to 1400 K in 9 ps and then to 100 K, and relaxed it. r²SCAN at 500 eV (PAW, Γ point, dipole correction) then relaxed it for up to 12 steps, towards 0.12 eV/Å. Atoms tagged 0 stayed where the potentials put them, and those tagged 2 moved as one body. The undoped stacks' and crystalline oxides' values were calculated beforehand in the DFT code, with the same PAW files. A threshold shift is the vacuum step of a blank, which is the same stack with a layer of HfO₂, less this stack's.", "check_against_measurements": "This method missed its check: for six elements, differences between mean shifts were 0.32 V off, where 0.25 was allowed and predicting no change gives 0.44. That supports a large change's direction, and not its size. The other quantities are unchecked. No measured shift was compared for In. Measured with Sc alone, in other stacks: −0.05 V for a whole film of its oxide, with fixed charge taken out (Adachi et al., ECS Transactions 11(4), 157, 2007).", "limits": "There is no silicon channel, gate metal or fixed charge, and the layer was put at the interface by hand. The potentials have no explicit long-range electrostatics. PET-MAD's energies favour large dipoles more than r²SCAN's do, so it probably exaggerates differences between layers. The slab's free faces can set its gap. The melt's height is fixed by an assumed volume for each oxide, which the added thickness mostly repeats.", "note": "This is one small glass. Its step scatters from glass to glass by 0.6 to 1.2 V, depending on the layer, so only the mean of many is a prediction. A state's shares are as the DFT code divides it among the atoms, and another division would give other shares.", "zero_of_the_shifts": "The blank only adds HfO₂ to HfO₂, which should shift nothing, yet its vacuum step lies 0.26 ± 0.05 V from that of the stack with no layer, for an unknown cause. So the zero of these shifts is unsure by about that much, and those from the blank were mostly more negative than the measured ones. This layer's mean shift is negative from the blank and positive from the stack with no layer, so the calculation doesn't show which way it moves a threshold.", "threshold_shift_of_all_cells_V": {"mean": -0.006, "standard_error": 0.071, "cells": 124, "mean_from_the_stack_with_no_layer": 0.261}, "r2SCAN": {"vacuum_step_hafnia_less_silica_eV": -1.591, "slab_gap_eV": 4.301, "highest_filled_state_shares": {"O": 0.93, "Si": 0.01, "Hf": 0.04, "In": 0.0, "Sc": 0.02}, "lowest_empty_state_shares": {"O": 0.48, "Si": 0.04, "Hf": 0.09, "In": 0.13, "Sc": 0.25}, "threshold_shift_V": 0.296, "largest_force_left_eV_per_angstrom": 0.447, "dopants": {"In": {"effective_coordination_number": 5.41, "oxygen_bond_angstrom": 2.128, "share_of_its_oxygens_on_Si": 0.5, "share_of_its_oxygens_on_Hf": 0.4}, "Sc": {"effective_coordination_number": 4.83, "oxygen_bond_angstrom": 2.078, "share_of_its_oxygens_on_Si": 0.39, "share_of_its_oxygens_on_Hf": 0.57}}, "Si_O_Si_bridges": 42, "oxygens_on_one_Si": 12, "O_O_bonds": 0}, "structure_from_the_learned_potentials": {"cell_angstrom": [10.5, 10.5, 29.0], "elements": "O O Si O O O O Si O O O Si O O O Si O Si Si O O O O O O O Si O Si Si O O O Si O O Si O Si O Si O O O O Si O O Si O Si O O O O Si O O Si O O Si Si O O Si Si O Si Si O O O O Hf O O O O O O O O O Hf Hf O Hf Hf O O Hf O Hf O O O Hf O Hf Hf O O O O O O Hf Hf O O O Hf Hf O O Hf O Hf O O Hf O O O Hf O O O O Hf Hf O Hf O O O Hf O O O O Hf Hf O In O Sc O O O O O O Sc O In Sc O O Sc Sc Sc O", "tags": "10001001100001100100101100100110101011111001100111110011100001001111001122121112221222121112211211212121222122111212121122221221111222112111212111111111111111111111", "positions_angstrom": [[6.166, 8.474, 10.029], [10.329, 9.98, 5.594], [3.38, 1.358, 6.298], [6.757, 5.049, 8.491], [0.943, 9.545, 9.979], [6.169, 8.656, 5.794], [4.841, 9.188, 7.976], [1.844, 8.546, 10.886], [4.79, 4.092, 13.37], [3.032, 5.545, 5.369], [8.821, 7.913, 5.67], [7.364, 7.682, 6.338], [7.902, 3.769, 6.522], [8.596, 7.486, 10.541], [2.472, 2.665, 9.835], [0.332, 0.782, 6.413], [10.494, 8.426, 7.703], [3.928, 2.202, 9.332], [10.331, 9.633, 8.792], [9.469, 2.91, 8.518], [8.77, 4.149, 10.782], [4.723, 3.605, 9.118], [4.69, 6.516, 8.873], [4.53, 1.191, 10.447], [10.488, 4.592, 6.814], [1.016, 7.548, 5.404], [10.052, 3.698, 9.869], [3.54, 8.05, 6.032], [9.413, 3.357, 6.958], [4.288, 5.164, 12.168], [7.234, 4.6, 12.929], [0.295, 0.471, 8.016], [0.444, 3.09, 11.12], [10.304, 8.426, 6.072], [4.324, 6.627, 12.775], [1.853, 0.997, 5.977], [2.594, 8.848, 13.968], [5.38, 5.146, 10.964], [2.057, 3.111, 11.301], [9.439, 5.98, 12.502], [10.48, 3.643, 14.673], [9.912, 2.078, 6.09], [6.963, 6.157, 6.034], [2.821, 4.515, 11.75], [0.632, 4.792, 9.257], [3.625, 4.202, 6.135], [1.872, 6.428, 7.535], [2.37, 9.202, 12.318], [7.734, 8.362, 9.464], [3.305, 8.338, 10.105], [5.37, 5.072, 9.36], [1.587, 9.771, 14.753], [3.558, 1.579, 7.904], [3.666, 2.724, 5.446], [5.999, 5.777, 15.001], [4.727, 8.125, 9.252], [6.679, 3.212, 15.168], [4.324, 0.111, 5.83], [2.386, 6.914, 6.051], [5.187, 4.408, 6.503], [7.48, 7.823, 7.937], [9.622, 7.449, 11.852], [4.714, 9.126, 6.375], [2.556, 3.998, 7.359], [0.726, 7.449, 11.343], [8.744, 4.541, 12.381], [6.238, 4.424, 14.194], [2.572, 2.006, 12.382], [6.7, 4.818, 6.88], [1.29, 4.928, 7.771], [9.441, 3.469, 13.416], [8.761, 9.657, 9.285], [6.374, 5.741, 23.566], [1.124, 8.495, 21.806], [3.091, 2.91, 17.521], [1.116, 5.767, 21.614], [2.754, 7.41, 14.749], [2.906, 1.835, 19.336], [5.0, 1.975, 17.724], [4.628, 8.496, 21.794], [4.627, 0.521, 21.609], [6.375, 0.49, 23.562], [7.003, 0.238, 15.16], [2.872, 5.742, 23.56], [9.877, 9.614, 22.103], [8.123, 1.778, 23.199], [2.818, 4.584, 20.001], [8.123, 7.026, 23.196], [1.128, 0.675, 19.404], [9.593, 3.284, 16.027], [1.154, 4.482, 17.866], [4.624, 1.779, 23.193], [4.623, 3.245, 21.804], [6.367, 3.375, 18.389], [10.048, 7.048, 19.341], [9.874, 8.179, 23.631], [4.175, 9.344, 13.985], [8.11, 0.685, 19.479], [6.372, 8.182, 23.618], [4.416, 5.79, 19.556], [4.624, 7.031, 23.188], [1.115, 2.485, 14.646], [6.372, 2.932, 23.627], [9.604, 0.603, 15.298], [1.12, 3.242, 21.803], [9.871, 5.737, 23.566], [8.13, 8.491, 21.806], [9.734, 8.621, 18.075], [9.869, 4.361, 22.096], [9.871, 2.93, 23.624], [6.331, 9.857, 19.846], [6.378, 4.884, 19.93], [8.317, 5.862, 19.518], [2.871, 4.363, 22.096], [9.815, 9.865, 19.928], [2.877, 8.181, 23.617], [4.64, 0.723, 19.423], [9.877, 0.489, 23.575], [9.981, 3.343, 18.126], [7.698, 7.391, 18.461], [2.872, 2.931, 23.623], [2.877, 9.614, 22.092], [8.13, 0.516, 21.618], [4.625, 5.766, 21.611], [1.711, 7.052, 17.644], [1.122, 1.778, 23.195], [2.878, 0.49, 23.56], [4.596, 4.388, 18.105], [8.101, 9.885, 17.918], [1.026, 1.93, 17.644], [8.036, 1.826, 15.714], [6.374, 4.363, 22.098], [8.12, 3.238, 21.803], [1.121, 7.028, 23.195], [9.977, 4.571, 19.918], [9.841, 1.866, 19.528], [8.121, 5.766, 21.614], [1.255, 5.876, 19.42], [3.111, 4.189, 15.873], [2.87, 9.896, 19.948], [1.12, 0.52, 21.614], [2.817, 7.116, 19.896], [6.381, 9.614, 22.092], [6.267, 8.696, 17.889], [7.916, 1.992, 17.692], [3.235, 2.776, 14.322], [9.26, 8.57, 12.954], [4.888, 7.317, 14.584], [4.839, 7.357, 18.38], [6.423, 1.987, 19.83], [1.032, 9.768, 17.911], [4.516, 9.92, 17.824], [9.513, 8.267, 16.171], [0.518, 5.135, 14.692], [4.971, 0.108, 15.471], [4.702, 1.322, 13.834], [1.839, 5.872, 15.985], [8.794, 9.34, 14.754], [5.838, 8.575, 15.945], [8.162, 4.469, 18.094], [2.967, 8.491, 18.444], [3.963, 0.518, 12.227], [1.085, 0.777, 15.885], [3.139, 1.404, 16.07]]}, "structure_after_r2SCAN": {"cell_angstrom": [10.5, 10.5, 29.0], "elements": "O O Si O O O O Si O O O Si O O O Si O Si Si O O O O O O O Si O Si Si O O O Si O O Si O Si O Si O O O O Si O O Si O Si O O O O Si O O Si O O Si Si O O Si Si O Si Si O O O O Hf O O O O O O O O O Hf Hf O Hf Hf O O Hf O Hf O O O Hf O Hf Hf O O O O O O Hf Hf O O O Hf Hf O O Hf O Hf O O Hf O O O Hf O O O O Hf Hf O Hf O O O Hf O O O O Hf Hf O In O Sc O O O O O O Sc O In Sc O O Sc Sc Sc O", "tags": "10001001100001100100101100100110101011111001100111110011100001001111001122121112221222121112211211212121222122111212121122221221111222112111212111111111111111111111", "positions_angstrom": [[6.158, 8.473, 10.021], [10.329, 9.98, 5.594], [3.38, 1.358, 6.298], [6.757, 5.049, 8.491], [0.936, 9.54, 9.975], [6.169, 8.656, 5.794], [4.841, 9.188, 7.976], [1.841, 8.536, 10.862], [4.783, 4.303, 13.388], [3.032, 5.545, 5.369], [8.821, 7.913, 5.67], [7.364, 7.682, 6.338], [7.902, 3.769, 6.522], [8.609, 7.462, 10.457], [2.456, 2.729, 9.745], [0.332, 0.782, 6.413], [10.494, 8.426, 7.703], [3.922, 2.221, 9.304], [10.331, 9.633, 8.792], [9.469, 2.91, 8.518], [8.721, 4.185, 10.7], [4.723, 3.605, 9.118], [4.69, 6.511, 8.835], [4.557, 1.194, 10.362], [10.488, 4.592, 6.814], [1.016, 7.548, 5.404], [10.034, 3.733, 9.842], [3.54, 8.05, 6.032], [9.413, 3.357, 6.958], [4.29, 5.27, 12.116], [7.17, 4.534, 12.899], [0.295, 0.471, 8.016], [0.432, 3.14, 11.09], [10.304, 8.426, 6.072], [4.313, 6.773, 12.627], [1.853, 0.997, 5.977], [2.704, 8.98, 13.871], [5.394, 5.175, 10.939], [2.049, 3.139, 11.216], [9.307, 6.02, 12.458], [10.6, 3.799, 14.331], [9.912, 2.078, 6.09], [6.963, 6.157, 6.034], [2.849, 4.522, 11.73], [0.619, 4.828, 9.25], [3.625, 4.202, 6.135], [1.872, 6.428, 7.535], [2.48, 9.214, 12.223], [7.728, 8.376, 9.445], [3.268, 8.288, 10.033], [5.366, 5.075, 9.335], [1.604, 9.842, 14.558], [3.558, 1.579, 7.904], [3.666, 2.724, 5.446], [6.105, 6.017, 14.866], [4.72, 8.115, 9.234], [6.657, 3.5, 15.348], [4.324, 0.111, 5.83], [2.386, 6.914, 6.051], [5.187, 4.408, 6.503], [7.48, 7.823, 7.937], [9.554, 7.494, 11.822], [4.714, 9.126, 6.375], [2.556, 3.998, 7.359], [0.692, 7.495, 11.402], [8.643, 4.584, 12.277], [6.228, 4.585, 14.209], [2.572, 1.973, 12.205], [6.7, 4.818, 6.88], [1.29, 4.928, 7.771], [9.366, 3.476, 13.28], [8.754, 9.675, 9.274], [6.511, 5.836, 23.043], [1.261, 8.59, 21.282], [3.227, 3.043, 17.151], [1.252, 5.862, 21.091], [2.966, 7.592, 14.717], [3.121, 1.925, 18.924], [5.133, 1.999, 17.126], [4.765, 8.592, 21.271], [4.763, 0.617, 21.086], [6.511, 0.586, 23.038], [7.022, 0.654, 14.739], [3.008, 5.837, 23.037], [10.013, 9.71, 21.58], [8.259, 1.873, 22.675], [2.941, 4.694, 19.419], [8.26, 7.122, 22.673], [1.277, 0.845, 18.957], [9.77, 3.524, 15.698], [1.093, 4.839, 17.377], [4.761, 1.874, 22.669], [4.759, 3.34, 21.28], [6.539, 3.463, 17.708], [10.076, 7.167, 18.953], [10.01, 8.274, 23.107], [4.251, 9.57, 13.899], [8.285, 0.76, 18.928], [6.508, 8.277, 23.094], [4.571, 5.884, 18.994], [4.76, 7.127, 22.664], [1.139, 2.583, 14.264], [6.508, 3.027, 23.104], [9.634, 0.633, 15.03], [1.256, 3.338, 21.28], [10.008, 5.833, 23.043], [8.267, 8.587, 21.282], [10.089, 8.681, 17.586], [10.006, 4.456, 21.573], [10.007, 3.025, 23.1], [6.46, 9.92, 19.321], [6.491, 4.932, 19.404], [8.393, 5.937, 19.04], [3.007, 4.458, 21.573], [10.012, 9.958, 19.422], [3.014, 8.276, 23.094], [4.83, 0.802, 18.9], [10.014, 0.584, 23.052], [10.074, 3.477, 17.739], [7.644, 7.403, 18.078], [3.008, 3.026, 23.1], [3.014, 9.709, 21.569], [8.266, 0.611, 21.095], [4.762, 5.862, 21.087], [1.498, 7.44, 17.246], [1.259, 1.873, 22.672], [3.015, 0.585, 23.036], [4.763, 4.456, 17.581], [8.296, 9.914, 17.421], [1.2, 2.207, 17.302], [8.277, 2.058, 15.17], [6.511, 4.458, 21.574], [8.257, 3.333, 21.28], [1.258, 7.124, 22.671], [10.099, 4.672, 19.466], [9.971, 1.96, 19.118], [8.258, 5.861, 21.091], [1.321, 6.075, 18.978], [3.036, 4.344, 15.588], [3.017, 9.971, 19.414], [1.256, 0.615, 21.091], [2.978, 7.214, 19.313], [6.517, 9.709, 21.569], [6.463, 8.773, 17.398], [8.192, 2.085, 17.185], [3.222, 2.936, 14.035], [9.066, 8.628, 12.85], [5.087, 7.566, 14.351], [4.892, 7.426, 17.687], [6.571, 2.047, 19.196], [1.163, 10.06, 17.383], [4.676, 9.994, 17.256], [9.547, 8.203, 15.795], [0.675, 5.259, 14.192], [5.08, 0.537, 15.289], [4.797, 1.582, 13.581], [1.784, 6.061, 15.652], [8.482, 9.372, 14.659], [6.471, 8.763, 15.396], [8.293, 4.585, 17.596], [3.106, 8.621, 17.89], [4.028, 0.564, 12.134], [1.101, 0.893, 15.577], [3.151, 1.544, 15.71]]}, "run_times": ["melt and quench of 2 cells with the learned potential PET-MAD, 64 runs (164 atoms): 2,433 to 5,319 s each on 4 vCPUs (AMD EPYC, Intel Xeon).", "r²SCAN relaxation, 126 runs (164 atoms): 102 to 1,076 s each on 16 vCPUs (AMD EPYC, Intel Xeon).", "HSE06 single point, 4 runs (164 atoms): 652 to 1,494 s each on 16 vCPUs (AMD EPYC, Intel Xeon)."]}